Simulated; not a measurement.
{"fragment": "Ti(NH2)F", "formula": "TiH2NF", "face": "TiN(100)", "about": "Part of a network of reactions for the thermal atomic layer deposition of TiN on itself. The slab was cut from the crystal at rev-vdW-DF2's lattice (a = 4.230 Å), and is 6.4 Å thick, with its lowest 50% of atoms held and N and Ti outermost. In rev-vdW-DF2 it had the lowest surface energy of 6 endings with the film's own formula, of 6 low-index faces that aren't polar, each in its smallest cell. In rev-vdW-DF2's tests of this slab with Cl, CO and an adatom, a finer k-mesh than the energies' moved an energy of adsorption by up to 0.03 eV (1.4%), a wider cell (where the site was the same) by 0.010 eV (0.5%), and more held layers by 0.12 eV (6.2%), where the percentages are of those energies' mean size. Its low work function can bring the program's warning of density in the vacuum, but 7.5 Å more vacuum moved the energies of NH₃, NH₂ and Br by under 0.001 eV (0.1% of their binding). Vibrations are taken on a rigid slab, so by the reduced mass the stretch of a bond to one of its N, other than H's, can be a quarter or more too low.", "method": "Plane-wave PAW DFT. rev-vdW-DF2 made the structures and vibrations, from starts that learned potentials proposed, and r²SCAN+rVV10, optB88-vdW and RPBE are single points on those structures. optB88-vdW is close kin to rev-vdW-DF2, so their agreement shows little, and RPBE has no dispersion, so it binds large fragments too weakly. A star marks what is adsorbed. Each fragment is alone in its cell on a clean face, where a film that grows is crowded and rough. Energies are electronic, with no zero-point energy unless they say so. The slab is Ti48N48, with its lowest 48 atoms held, in a cell of 1.07 nm² by 22.5 Å, with a dipole correction. Its k-mesh is 2×2 shifted for structures and 3×3 for energies, which are extrapolated from a Gaussian smearing of 0.2 eV. Each energy had a search for lower electronic states. rev-vdW-DF2's also tested for a magnet, and the other methods have spin only where it found one. Free molecules and solids were relaxed in rev-vdW-DF2 too, in cells and meshes of their own, and each method has one cutoff for them and the slab. Atoms count as bonded within 1.22 times the sum of their covalent radii plus 0.1 Å, and hollows of different stacking aren't told apart. Wavenumbers are with the slab held still, so by the reduced mass the stretch of a bond to one of its atoms is too low, by up to about half where that atom is much the lighter.", "search": "The learned potential PET-MAD relaxed 112 starts, which were made by docking it at random sites. It then tried 64 changes to the lowest. Another learned potential relaxed 144 more starts. DFT relaxed 2 of the proposed structures.", "known_errors": ["Against 9 binding energies of H, O and small molecules on Ru, Rh and Ir, derived from measurements, the mean absolute error was 0.33 eV (29% of the mean size) in rev-vdW-DF2, 0.49 (43%) in r²SCAN+rVV10, 0.33 (29%) in optB88-vdW and 0.29 (25%) in RPBE. In rev-vdW-DF2, all of them were too strong. RPBE's error is mostly that of NH₃ and two alkanes, which it binds too weakly or not at all. In rev-vdW-DF2, 7 differences between them of over 0.2 eV (0.61 on average) were 25% off, and 100% had the right sign. So rev-vdW-DF2 missed our pass mark (0.2 eV and 25%, with differences under 50% off and 85% right in sign). Trends between faces are barely tested. No measured case had a halogen, a precursor or a large ligand, or was on Mo or a compound.", "In all 26 whole reactions that were checked against tabulated enthalpies (of metal halides, carbonyls and RuO₄), all four methods put the way from the gaseous precursor to the film too far uphill, by a mean 1.6 to 1.9 eV a molecule (47% to 57% of the mean size). Their spread doesn't show this error, and how it's shared among the steps is unknown.", "A random 75 early fragments were searched again, about three times as hard and from another seed. In rev-vdW-DF2 that found a state over 0.1 eV lower (3% of a mean formation energy) in 6 of them, by at most 0.8 eV. The larger ones among them had had about 50 to 65 starts on PET-MAD, where later ones have 112."], "formation_energy_eV": {"reaction": "Ti(solid) + HF(g) + NH3(g) → Ti(NH2)F* + H2(g)", "rev-vdW-DF2": -2.83, "r²SCAN+rVV10": -3.14, "optB88-vdW": -3.08, "RPBE": -1.9, "range": "1.24 eV, 45% of their mean size (0.31 eV without RPBE)", "signs": "agree"}, "in_rev-vdW-DF2": {"bonded": "Ti to 1 N and 4 Ti; F to 1 Ti; N to 1 Ti", "bonds_to_the_slab_Å": {"Ti1–N(s)": [1.86], "Ti1–Ti(s)": [2.9, 2.92, 2.93, 2.94], "F2–Ti(s)": [2.23], "N3–Ti(s)": [2.26]}, "own_bonds_Å": {"Ti1–F2": 1.91, "Ti1–N3": 2.03, "N3–H4": 1.02, "N3–H5": 1.02}, "bader_charge_e": -0.11, "bader_charges_e": {"Ti1": 1.27, "F2": -0.76, "N3": -1.3, "H4": 0.34, "H5": 0.34}, "work_function_eV": {"clean": 3.17, "with_it": 3.19}, "d_band_centre_of_the_bonded_atoms_when_clean_eV": 0.79, "largest_move_of_a_slab_atom_Å": 0.15, "wavenumbers_cm-1": "97 135 145 152 206 280 346 419 510 568 576 613 1455 3347 3435", "poses_and_their_eV_above_it_on_the_structures_mesh": [["Ti to 1 N and 4 Ti; F to 1 Ti; N to 1 Ti", 0.0], ["Ti to 1 N and 4 Ti; F to 1 Ti; N to 1 Ti", 0.58]], "structure_Å": "Ti1 0.00 0.00 1.84; F2 0.37 -1.84 2.14; N3 -0.39 1.96 2.22; H4 0.34 2.55 2.63; H5 -1.29 2.23 2.62; Ti(s) -0.44 2.20 -0.03; Ti(s) 2.16 0.48 -0.09; Ti(s) -2.17 -0.40 -0.09; Ti(s) 0.43 -2.13 -0.07; N(s) 0.00 0.04 -0.03"}, "run_times": ["a search for a fragment's poses with the learned potential PET-MAD (101 atoms): 366 s on 16 vCPUs (Intel Xeon).", "relaxations with a learned potential, and not DFT (101 atoms): 20 s on one shared H100.", "rev-vdW-DF2 relaxation of a slab, 3 runs (96 to 101 atoms): 72 to 294 s each on 16 vCPUs (AMD EPYC, Intel Xeon).", "rev-vdW-DF2 single point on a slab, with a search for lower electronic states, 3 runs (96 to 101 atoms): 50 to 567 s each on 16 vCPUs (AMD EPYC, Intel Xeon).", "r²SCAN+rVV10 single point on a slab, with a search for lower electronic states, 2 runs (96 to 101 atoms): 131 to 462 s each on 16 vCPUs (AMD EPYC, Intel Xeon).", "optB88-vdW single point on a slab, with a search for lower electronic states, 2 runs (96 to 101 atoms): 105 to 246 s each on 16 vCPUs (Intel Xeon).", "RPBE single point on a slab, with a search for lower electronic states, 2 runs (96 to 101 atoms): 47 to 60 s each on 16 vCPUs (AMD EPYC, Intel Xeon).", "rev-vdW-DF2 force constants of an adsorbate by finite differences in the DFT code (101 atoms): 547 s on 16 vCPUs (Intel Xeon)."]}